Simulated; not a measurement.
{"material": "amorphous Sb₁₃As₆Ge₆Se₇₅", "nominal_atomic_percent": {"As": 6.0, "Ge": 6.0, "Sb": 13.0, "Se": 75.0}, "how_its_cells_were_made": "A learned potential (a NEP) cooled 6 melts of about 100 atoms (starting temperature 1200 K) at 0.7 K/ps, under 0.3 GPa, and another, PET-MAD, annealed them. VASP, in r²SCAN+rVV10 without spin, then relaxed each glass's atoms and volume at 0 K. The melts were cooled under a load, which was chosen to bring six trial glasses near their measured densities. So fast a quench leaves more disorder than a real glass has, and the composition may really crystallise or unmix.", "cell": "Number 3 of 6. One cell's values scatter about the glass's.", "atoms_in_the_cell": {"As": 6, "Ge": 6, "Sb": 12, "Se": 73}, "structure": {"method": "A learned potential's quench, last relaxed in r²SCAN+rVV10 by our DFT code.", "cubic_cell_side_angstrom": 14.238, "positions_angstrom": {"As": [[4.28, 4.43, 5.81], [12.24, 0.45, 6.52], [10.24, 1.22, 14.07], [2.78, 7.21, 10.87], [12.03, 10.95, 12.5], [12.48, 5.14, 1.31]], "Ge": [[2.16, 9.16, 1.27], [13.68, 11.28, 1.1], [1.29, 4.69, 6.94], [9.32, 3.63, 8.44], [4.52, 13.58, 6.45], [6.6, 0.36, 3.63]], "Sb": [[4.73, 12.81, 10.59], [4.04, 2.29, 10.95], [11.98, 5.63, 7.17], [7.51, 3.97, 3.45], [2.99, 11.96, 2.8], [6.71, 13.67, 0.14], [1.28, 13.16, 7.48], [7.16, 7.24, 5.47], [1.32, 3.94, 13.14], [6.43, 6.77, 9.51], [7.33, 10.98, 5.64], [11.45, 2.94, 11.24]], "Se": [[6.92, 3.51, 8.19], [2.94, 11.2, 0.32], [5.39, 6.29, 2.94], [7.6, 9.0, 7.36], [8.56, 1.52, 2.96], [3.53, 0.74, 1.28], [2.11, 4.4, 4.72], [12.46, 6.22, 4.58], [10.24, 6.08, 1.03], [2.28, 0.62, 12.11], [6.06, 0.65, 11.52], [0.42, 12.56, 2.82], [9.65, 12.6, 7.73], [12.75, 5.01, 13.18], [13.27, 0.84, 4.4], [8.23, 13.8, 9.22], [6.75, 9.19, 3.83], [0.95, 6.47, 13.53], [0.61, 9.98, 9.54], [4.55, 6.86, 5.78], [10.0, 14.0, 5.86], [11.67, 11.79, 10.29], [10.59, 7.88, 12.05], [13.77, 9.63, 5.21], [0.75, 1.55, 10.57], [12.94, 3.17, 4.19], [2.22, 10.77, 7.98], [9.41, 5.81, 3.19], [6.29, 4.24, 10.34], [5.93, 7.9, 11.8], [4.03, 4.02, 12.81], [12.11, 0.77, 12.68], [13.21, 12.43, 6.53], [8.27, 10.23, 13.51], [11.3, 11.51, 1.27], [6.16, 11.34, 13.33], [9.75, 8.57, 9.95], [0.78, 6.95, 7.56], [6.52, 0.54, 6.01], [4.09, 7.79, 8.93], [1.94, 9.47, 11.39], [4.48, 1.5, 3.34], [14.03, 14.02, 9.47], [2.9, 9.42, 3.5], [9.36, 3.04, 12.73], [7.68, 8.48, 0.67], [3.29, 4.01, 7.99], [10.17, 9.94, 4.43], [9.01, 13.51, 13.27], [5.49, 5.46, 0.8], [6.7, 12.49, 2.63], [12.79, 8.69, 12.0], [10.29, 1.59, 9.18], [3.76, 0.09, 8.6], [11.8, 2.97, 2.08], [14.14, 11.95, 13.08], [7.36, 6.75, 13.25], [10.92, 11.98, 3.55], [13.57, 3.5, 7.46], [9.48, 10.88, 10.33], [14.04, 8.95, 1.29], [4.67, 11.31, 5.9], [10.01, 5.27, 9.92], [11.73, 9.36, 6.21], [0.25, 7.34, 4.64], [6.64, 11.88, 9.18], [1.32, 1.38, 1.71], [2.49, 0.11, 5.41], [0.8, 6.26, 9.88], [1.44, 3.72, 1.47], [3.14, 7.48, 14.18], [6.87, 3.54, 1.02], [10.02, 4.14, 6.23]]}}, "density": {"method": "The volume that VASP's r²SCAN+rVV10 gave after the learned potential's quench.", "known_error": "It was about 4% under the measured density in 32 chalcogenide glasses and films.", "g_per_cm3": 4.67}, "thermal_conductivity": {"method": "Calculated by the harmonic theory of Allen and Feldman, in r²SCAN+rVV10 without spin, by our plane-wave PAW DFT code. That relaxed the cell's atoms again at its volume, to 0.003 eV/Å, and found its force constants by perturbation theory, at 300 eV and Γ. They were interpolated to 4×4×4 wavevectors. The long-ranged forces of the Born charges are left out in this cell, where the filled and empty levels at that k-point, which may be a defect's, lie within 0.5 eV, and the levels there are smeared by 0.05 eV. A mode's diffusivity sums its couplings to the others by the heat flux, and we gave that sum's delta function a Gaussian's standard deviation of 0.36 meV, which is four spacings of the lower half of the modes. The modes have Bose–Einstein statistics, and the structure is frozen at every temperature. Anharmonicity, the long free paths of sound waves, any electrons' heat and a film's interfaces are left out.", "known_error": "It usually reads low, and it failed its check on changes. For about 35 chalcogenide glasses and films at room temperature, it gave a median of about 0.75 of the measured value, and 0.6 to 1.15 for eight in ten. Most bulk selenides read about 0.7, as did Ge₂Sb₂Te₅, the best-measured film, while one laboratory's films and two Te-rich glasses mostly read high. It followed the changes among bulk Ge–Ga–Se glasses, but among like tellurides it did worse than assuming none. Other temperatures are unchecked, and many such glasses soften or crystallise below 600 K.", "cautions": ["Some of these results are doubtful; see the notes after them."], "at_300_k_w_per_m_k": 0.148, "along_x_y_and_z_at_300_k_w_per_m_k": [0.148, 0.14, 0.157], "by_temperature_w_per_m_k": {"100 K": 0.138, "150 K": 0.144, "200 K": 0.146, "250 K": 0.148, "300 K": 0.148, "400 K": 0.149, "500 K": 0.149, "600 K": 0.15}, "notes_on_the_results": {"cautions": ["In this cell, some interpolated modes away from Γ are imaginary, and are left out."]}}, "run_times": ["r²SCAN+rVV10 relaxation, perturbation theory and Allen–Feldman sums in our DFT code (97 atoms): 1,082 s on 16 vCPUs (AMD EPYC)."]}